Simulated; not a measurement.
{"formula": "Nb", "space_group": "Im-3m", "property": "relaxed structure and ground state", "method": {"name": "rev-vdW-DF2", "program": "VASP 6.6.1", "in_general": "The crystal is relaxed with density functional theory in VASP, a plane-wave PAW code, using rev-vdW-DF2, a nonlocal van der Waals functional, with spin. DFT starts from a learned potential's guess (PET-MAD or PET-OMat) where that lies near the starting structure, and from the starting structure too where the guess goes far. A few collinear magnetic orders are tried wherever a moment survives, and the relaxation keeps the starting symmetry unless such an order lowers it. All this is at 0 K, for perfectly ordered crystals, without zero-point energy, spin–orbit coupling or a Hubbard U. VASP gives the energies, forces and stresses, and our own optimiser moves the atoms and the cell, with the stress corrected for the finite cutoff."}, "structure": {"cell": {"a": 3.291}, "sites": [["Nb", "2a", 0, 0, 0]], "relaxed_in": "rev-vdW-DF2", "starting_structure": "a measured one from the Crystallography Open Database", "before_relaxation": {"space_group": "Im-3m", "cell": {"a": 3.306}, "sites": [["Nb", "2a", 0, 0, 0]]}}, "values": {"volume_Å3_per_atom": 17.83, "density_g_per_cm3": 8.65, "formation_energy_eV_per_atom": 0.0, "band_gap_eV": 0.0, "magnetic_order": "none"}, "measured": ["Measured at an unlisted temperature: a = 3.300 Å (Wyckoff, Crystal Structures, volume 1, 1963; COD 9008546). The relaxed volume is 0.8% smaller.", "The calculation began from the structure of COD 1539041 (Roberge, Journal of the Less-Common Metals 40, 161, 1975)."], "notes_on_the_results": {"notes": ["Relaxed Nb: space group Im-3m, 1 atom in the primitive cell, 17.83 Å³ per atom, 8.65 g/cm³", "Neighbours: Nb has 14 Nb (8 at 2.85 and 6 at 3.29 Å).", "Formation energy: 0.000 eV per atom, from bcc Nb (space group Im-3m).", "Magnetism: no moments. No lower state came from starting with parallel or opposed spins. The first, coarse run had moments, which died in the relaxation.", "Band gap (rev-vdW-DF2): none, so it is a metal. The density of states at the Fermi level, averaged over about 0.1 eV, is 1.52 per eV per atom."]}, "run_times": {"this_calculation": ["VASP, rev-vdW-DF2 single point, 6 runs (light settings): from 9 s (1 atom, 13×13×13 k-mesh) to 48 s (2 atoms, 1,024 k-points, spin-polarised) on 16 vCPUs, summing to 2.2 min.", "The learned potential PET-OMat, finite-difference Hessian to precondition DFT's relaxation, 3 runs (1 atom): 9 to 12 s each on 4 vCPUs (AMD EPYC), summing to 32 s.", "VASP, rev-vdW-DF2 relaxation, 3 runs (1 atom, 3 steps): from 40 s (19×19×19 k-mesh) to 50 s (14×14×14 k-mesh, spin-polarised) on 16 vCPUs (AMD EPYC), summing to 2.3 min.", "VASP, rev-vdW-DF2 single point with band energies (1 atom, 14×14×14 k-mesh, bands at 198 k-points): 21 s on 16 vCPUs (AMD EPYC).", "Together these used 79 vCPU-minutes."]}}